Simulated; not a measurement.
{"formula": "YZr6Sn4", "space_group": "R-3m", "property": "Bader charges", "method": {"name": "r²SCAN, with Bader's analysis of the density", "program": "our DFT code", "known_error": "In our tests on over 100 crystals, our DFT code's and VASP's mean charges of an element differed by 0.01 e in the median, and by about 0.3 e at most, in perchlorates, where our DFT code's match a calculation with all the electrons."}, "notes": ["Sites are numbered by element in the order of the structure's list, and are given only where an element's atoms differ by 0.05 e or more.", "A Bader charge is not an oxidation state: in a salt it's usually smaller, and in an alloy it also counts how the atoms share the space.", "Our own script averages the atoms' charges, and gives any maximum of the density on a bond between two like atoms of a non-metal or metalloid to those atoms.", "Electrons between the atoms, as in an electride, count as an atom's unless the density has a maximum there.", "The values leave out spin–orbit coupling."], "values": {"mean_charges_e": {"Y": 1.61, "Zr": 0.79, "Sn": -1.58}, "charges_of_unlike_sites_e": {"Sn1": -1.76, "Sn2": -1.41}, "mean_basin_volumes_Å3": {"Y": 17.8, "Zr": 18.8, "Sn": 32.1}}, "structure": {"cell": {"a": 6.119, "c": 23.942}, "sites": [["Y", "3a", 0, 0, 0], ["Zr", "18h", 0.1659, 0.8341, 0.4382], ["Sn", "6c", 0, 0, 0.1241], ["Sn", "6c", 0, 0, 0.3329]], "relaxed_in": "r²SCAN", "starting_structure": "a calculated one from the Open Quantum Materials Database"}, "ground_state": {"method": "r²SCAN", "program": "our DFT code", "energy_above_hull_meV_per_atom": 82, "magnetic_order": "none"}, "run_times": {"this_property": ["Our DFT code, r²SCAN single point with Bader charges (11 atoms, 320 k-points): 27 s on 4 vCPUs (AMD EPYC)."]}}